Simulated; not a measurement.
{"material": "amorphous Cu₇₅Zr₂₅", "nominal_atomic_percent": {"Cu": 75.0, "Zr": 25.0}, "how_its_cells_were_made": "The learned potential PET-MAD-S 1.6 cooled 6 melts of about 100 atoms (starting temperature 1700 to 1800 K) at 13 to 14 K/ps, with its pressure corrected to DFT's, to 45% of their starting temperature, and then to 300 K in a few ps. VASP, in r²SCAN at one k-point, without spin, then relaxed each glass's atoms and volume at 0 K. So fast a quench leaves more disorder than a real glass has, and the composition may really crystallise or unmix.", "cell": "Number 4 of 6. One cell's values scatter about the glass's.", "atoms_in_the_cell": {"Cu": 76, "Zr": 25}, "structure": {"method": "A learned potential's quench, relaxed in r²SCAN by VASP.", "cubic_cell_side_angstrom": 11.33, "positions_angstrom": {"Cu": [[8.31, 10.39, 7.92], [5.53, 3.08, 10.78], [0.0, 1.45, 2.42], [1.09, 8.72, 3.32], [4.67, 8.22, 2.95], [11.04, 4.04, 2.63], [9.53, 0.97, 0.84], [9.13, 3.67, 1.0], [2.65, 6.85, 3.36], [6.17, 11.07, 6.76], [6.1, 2.21, 3.12], [2.78, 8.21, 1.2], [10.45, 5.9, 7.24], [7.49, 0.13, 2.76], [9.3, 3.69, 7.53], [10.01, 9.62, 10.47], [9.9, 8.6, 3.06], [0.18, 0.21, 10.28], [9.32, 7.89, 0.78], [5.39, 9.33, 0.96], [3.33, 1.83, 7.55], [0.16, 2.51, 4.57], [7.54, 0.86, 5.02], [5.96, 6.42, 8.16], [3.89, 1.34, 10.03], [1.91, 8.24, 8.38], [6.07, 8.14, 5.05], [6.79, 8.61, 7.34], [10.81, 5.4, 0.54], [8.41, 5.71, 8.71], [3.86, 1.4, 3.61], [4.06, 6.9, 5.23], [6.73, 4.01, 7.8], [6.8, 7.15, 0.94], [0.38, 7.58, 1.13], [9.96, 7.27, 5.12], [1.6, 2.16, 9.26], [8.11, 3.13, 5.7], [8.72, 0.37, 9.89], [4.6, 6.23, 1.62], [2.56, 2.5, 5.32], [0.13, 6.42, 3.29], [7.3, 8.63, 2.87], [2.87, 4.8, 6.26], [11.01, 9.6, 5.13], [10.45, 1.78, 8.7], [3.42, 10.27, 11.21], [10.56, 4.41, 9.44], [1.75, 9.83, 6.41], [7.84, 1.51, 7.68], [10.14, 4.65, 4.99], [3.63, 0.1, 5.93], [6.2, 6.4, 3.44], [1.54, 4.57, 10.18], [5.67, 1.93, 8.57], [1.98, 0.75, 0.83], [3.95, 5.23, 10.95], [3.13, 10.34, 2.35], [1.21, 9.17, 10.57], [9.16, 7.97, 7.51], [6.76, 4.47, 1.43], [6.29, 5.45, 10.34], [1.42, 5.83, 8.24], [4.49, 3.57, 1.53], [2.09, 2.72, 2.54], [1.15, 0.93, 6.89], [2.02, 6.87, 10.59], [8.54, 5.72, 11.16], [9.81, 11.16, 3.5], [7.3, 1.86, 0.84], [5.31, 5.09, 6.18], [3.61, 6.6, 7.66], [1.43, 4.62, 4.3], [2.84, 2.95, 0.02], [6.91, 4.3, 4.07], [3.11, 9.11, 4.57]], "Zr": [[5.4, 10.6, 4.03], [10.75, 7.09, 9.76], [0.03, 10.28, 1.4], [7.88, 10.15, 0.68], [9.97, 0.96, 6.09], [4.14, 4.38, 3.88], [5.49, 2.27, 5.9], [4.88, 0.8, 1.12], [8.11, 3.15, 9.93], [8.33, 9.57, 5.27], [8.88, 2.44, 3.26], [8.86, 5.98, 2.68], [2.45, 10.88, 8.87], [7.83, 6.0, 6.06], [4.3, 9.03, 7.02], [7.64, 8.08, 9.78], [1.5, 0.1, 4.21], [2.02, 5.22, 1.46], [3.96, 4.05, 8.69], [5.88, 10.78, 9.54], [4.44, 7.89, 10.11], [0.11, 2.74, 0.13], [10.92, 9.89, 7.92], [1.22, 7.09, 5.85], [0.62, 3.6, 7.06]]}}, "density": {"method": "The volume that VASP's r²SCAN gave after the learned potential's quench.", "known_error": "Against 31 measured amorphous metals it was 3% high on average, and its root-mean-square error in a change was 9%.", "g_per_cm3": 8.12}, "resistivity": {"method": "Calculated by the Kubo–Greenwood formula, in r²SCAN without spin, by our plane-wave PAW DFT code, at 500 eV on a shifted 3×3×3 mesh. The formula's delta function is broadened to a half-width of 0.1 eV at 1/e of its height. The conductivity is averaged over the axes. The structure is VASP's relaxed one, with no thermal motion, so the temperature enters only by the Fermi function. Spin–orbit coupling, localisation beyond the cell, and a real sample's impurities, voids and surfaces are left out.", "known_error": "It narrowly missed our bar on 93 measured amorphous metals with under 40% of Mn, Fe and Co. It was about 10% low on average, and the root-mean-square error of the logarithm was 26% (32% among films), against 53% for one constant. By a split made afterwards, the 71 that are based on transition metals give 21% against 28%, with 83% of clearly different pairs in the right order, where our bar is 85%. All ten that measure over 300 µΩ cm came out at 0.4 to 0.7 of that. Only one of the 93 held nitrogen, and none was a boride or phosphide of an early transition metal.", "at_300_k_microohm_cm": 172.0, "at_other_broadenings_microohm_cm": {"0.05 eV": 178.0, "0.2 eV": 163.0, "0.4 eV": 155.0}, "notes_on_the_results": {"cautions": ["Among the checked alloys that were calculated at 100 to 200 µΩ cm, one constant did as well as this method (22%), so a small difference from another such alloy may not be real."]}}, "density_of_states": {"method": "Our sums over the same levels, in r²SCAN without spin, by our plane-wave PAW DFT code, each broadened by exp(−x²/s²) with s = 0.15 eV, and counting both spins.", "known_error": "It wasn't checked against measurements. A measured Sommerfeld coefficient is larger than the bare one, by the electrons' coupling to vibrations and spins.", "at_the_fermi_level_per_ev_and_atom": 0.53}, "run_times": ["r²SCAN ground state and Kubo–Greenwood sums in our DFT code (101 atoms): 295 s on 16 vCPUs (AMD EPYC)."]}